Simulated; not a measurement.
{"formula": "SrAgSF", "space_group": "P4/nmm", "property": "doping limits", "method": {"name": "r²SCAN supercells of the charged native defects, at one k-point, corrected for their size, and set against HSE06's band edges", "program": "VASP 6.6.1, with our DFT code for the band edges and the permittivity, and pydefect 0.10.1 for the correction", "known_error": "Where two crystals' limits differed by 0.75 eV or more, the one with the lower value had reached the higher measured carrier density in 26 of 26 p-type pairs, mostly against three oxides, and 36 of 47 n-type ones, and in wide gaps the limits can be too hopeful by 0.7 eV or more."}, "notes": ["The limits are from vacancies of Ag, Sr, S and F; interstitial Ag, Sr, S and F; the antisites F on S, F on Ag, F on Sr, S on Ag, S on Sr, Ag on F, Ag on S, Sr on F, Sr on S, Sr on Ag, S on F and Ag on Sr. Net charges are in brackets, with any spin. With its electrons paired, each is taken at its usual charges, or, if it has none, at growing charges of both signs, up to one that is too great for it, and beyond 4 only as far as its ions' full charges lead. Unpaired electrons are tried where one of those states has a level for them. A listed state needn't be the defect's stable one anywhere in the gap, and at a high charge may include carriers that the host traps beside it. The supercell has 64 atoms, and its images lie 11.5 Å apart. There, at one mean-value k-point, away from Γ, VASP relaxed 97 defect structures with PBEsol, and then, with r²SCAN, each defect's best at each charge that it held. A relaxation stops, often at its first step in the second functional, once it is predicted to gain under 4 meV more in the first or 8 meV in the second, and that gain is counted. One that runs out of steps may have up to 50 meV left. The size correction (after Kumagai and Oba) uses a static permittivity of 11 to 26 by axis.", "A limit is the Fermi level at which the first of these native defects costs nothing, and says nothing of whether a dopant dissolves or is shallow. The growth may be as rich in F as the element is at 0 K, and isn't limited by the hot gas.", "The remaining notes are on the crystal's structure and ground state.", "r²SCAN puts Cu's and Ag's filled d levels too high, so such a compound's gap is typically 0.6 to 1.1 eV too narrow, and can close."], "caution": "Some of these results are doubtful; see the notes after them.", "structure": {"origin_choice": 2, "cell": {"a": 4.066, "c": 9.117}, "sites": [["Ag", "2a", 0.75, 0.25, 0], ["Sr", "2c", 0.25, 0.25, 0.345], ["S", "2c", 0.25, 0.25, 0.8067], ["F", "2b", 0.75, 0.25, 0.5]], "relaxed_in": "r²SCAN", "starting_structure": "a calculated one from the Materials Project"}, "values": {"host_band_gap_eV": 2.32, "p_type_limit_above_valence_band_eV": null, "n_type_limit_below_conduction_band_eV": 1.12, "growth_for_these_limits": "the best for each doping"}, "ground_state": {"method": "r²SCAN", "program": "our DFT code", "energy_above_hull_meV_per_atom": 0, "magnetic_order": "none"}, "notes_on_the_results": {"notes": ["The perfect crystal gains by a distortion that a defect or a carrier set off in another calculation, so it is probably unstable at 0 K, and these numbers are for the undistorted form.", "Aligned by the mean electrostatic potential, HSE06's valence-band top lies 0.47 eV below r²SCAN's, and its conduction-band bottom 0.16 eV above r²SCAN's, whose gap is 1.69 eV with the supercell's settings. The chemical potentials are bounded by the crystal's competing phases, calculated in our DFT code with r²SCAN at 0 K. Any lower form of its own formula is ignored.", "p-type limit: not settled, since the whole cell rearranged around S on Sr (2+), which might pin first. The structures that did settle put it at −0.23 eV or more, counted from the valence-band top into the gap. Only with the Fermi level at that value would the S vacancy (2+) cost nothing. This is with chemical potentials, counted from the elements at 0 K, of −0.19 eV for Ag, −5.06 eV for Sr, 0.00 eV for S and −3.83 eV for F, in equilibrium with elemental S, solid Ag₂S from the Materials Project and solid SrF₂ from the Materials Project.", "In that growth, with the Fermi level at the valence-band top, the formation energies, in the order in which the donors would pin it, are 0.45 eV for the S vacancy (2+), 0.31 eV for the F vacancy (+), 0.60 eV for S on Ag (+), 0.82 eV for F on S (+), 3.72 eV for Sr on S (4+), 3.80 eV for Sr on F (3+), 2.72 eV for Ag on F (2+), 1.37 eV for the S vacancy (+, spin 1/2), 4.30 eV for Sr on S (3+, spin 1/2), 1.60 eV for interstitial Ag (+), 1.60 eV for Sr on Ag (+), 1.66 eV for Ag on S (+), 1.68 eV for interstitial F (+), 4.88 eV for Sr on S (2+) and 3.80 eV for Ag on F (+, spin 1/2). For interstitial Sr (2+), Sr on F (+) and a lower form of Sr on F (3+) there is only a rough estimate from PBEsol, by which each would pin the Fermi level later. Around the S vacancy (2+), its 4 nearest Ag (at first 2.69 Å away) move about 0.15 Å outwards, and its 4 nearest Sr (at first 3.19 Å away) move about 0.1 Å outwards.", "n-type limit: 1.12 eV, counted from the conduction-band bottom into the gap. With the Fermi level there, the Ag vacancy (−) costs nothing. This is in the growth that favours n-type doping most, with chemical potentials, counted from the elements at 0 K, of 0.00 eV for Ag, −4.43 eV for Sr, −0.50 eV for S and −4.15 eV for F, in equilibrium with elemental Ag, solid SrF₂ from the Materials Project and solid SrS from the Materials Project.", "In that growth, with the Fermi level at the conduction-band bottom, the formation energies, in the order in which the acceptors would pin it, are −1.12 eV for the Ag vacancy (−), −0.32 eV for the Sr vacancy (2−), −0.10 eV for F on Ag (2−), 1.53 eV for S on Sr (4−), 1.58 eV for F on Sr (3−), 0.62 eV for Ag on Sr (−), 1.91 eV for S on Sr (3−, spin 1/2), 1.38 eV for interstitial S (2−), 0.95 eV for interstitial F (−), 1.58 eV for S on F (−), 5.05 eV for Ag on S (3−), 4.00 eV for Ag on S (2−, spin 3/2), 4.19 eV for S on Sr (2−), 2.30 eV for interstitial S (−, spin 1/2), 3.53 eV for Ag on S (−, spin 1) and 9.18 eV for Sr on S (2−). Where a defect costs more at a greater charge, by these energies it never takes that charge with the Fermi level in the gap. For F on Sr (−), a lower form of F on Sr (3−), a lower form of S on Sr (2−) and S on Sr (−) there is only a rough estimate from PBEsol, by which each would pin the Fermi level later. Around the Ag vacancy (−), one Ag atom nearby moves 1.4 Å, to lie between two empty sites, and then has 2 S at 2.37 Å.", "F on Ag (2+), F on Ag (+), F on Sr (+), S on Ag (3+), S on Ag (2+), S on Sr (4+), S on Sr (3+), Ag on F (4+), Ag on F (3+), Ag on S (3+) and Ag on S (2+) are left out, since each doesn't hold that charge here, and takes electrons from the valence band or from distant atoms. The F vacancy (−), the S vacancy (2−), the S vacancy (−), F on Ag (4−), F on Ag (3−), Ag on F (2−), Ag on F (−), Sr on F (−), Sr on S (4−), Sr on S (−) and Sr on S (3−) are left out, since each doesn't hold that charge here, and gives electrons to the conduction band or to distant atoms. Whether a defect holds a charge was tested only in PBEsol or r²SCAN, so a state that is left out might be held with the Fermi level between r²SCAN's band edge and HSE06's. A hole or an electron in a wide orbital that is made of a band's own states is taken to move with that band's edge from r²SCAN to HSE06. The formation energies above include that change, which is 0.32 eV for Ag on S (3−).", "Another form of this crystal is 3 meV per atom lower, so this one may be unstable to a distortion that this supercell can't hold."]}, "run_times": {"this_property": ["Our DFT code, r²SCAN single point (8 atoms, 64 k-points): 5 s on 4 vCPUs (AMD EPYC).", "Our DFT code, HSE06 single point (8 atoms, 64 k-points): 16 s on 16 vCPUs (AMD EPYC).", "Our DFT code, r²SCAN single point with band energies (8 atoms, 128 k-points, bands at 4 k-points): 7 s on 4 vCPUs (AMD EPYC).", "Our DFT code, r²SCAN DFPT Γ-point phonons, permittivity and Born charges with their ground state (8 atoms, 100 k-points, further k-points of its own for the field's response): 27 s on 16 vCPUs (AMD EPYC).", "Our DFT code, r²SCAN DFPT Γ-point phonons with their ground state (8 atoms, 384 k-points): 41 s on 16 vCPUs (AMD EPYC).", "pydefect, finite-size charge corrections, 130 runs: 2 to 4 s each on 4 vCPUs, summing to 5.7 min.", "Its runs, timed or not, include those on the perfect crystal, and any on an element, but not those behind its hull of competing phases."]}}